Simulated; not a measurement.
{"formula": "Bi2CoSbO8", "space_group": "Cmmm", "property": "electric field gradients and quadrupole couplings", "method": {"name": "r²SCAN+U (U = 2.3 eV on Co)", "program": "dft", "known_error": "In our tests on 74 crystals, none a known magnet or with a U, 83 quadrupole couplings lay typically 10% from the measured ones, but small ones can be far off, and in four salts with nearly degenerate d orbitals Fe's Mössbauer splittings were mostly 1.6 to 3 times too large."}, "notes": ["The gradients are for atoms at rest. Vzz is the tensor's principal value of largest size. A coupling is the size of eQVzz/h, for the isotope's tabulated quadrupole moment Q (Stone, IAEA, INDC(NDS)-0833, 2021, and for Bi arXiv:2503.19488). A site's number counts its element's sites in the structure's order. The gradients are calculated with harder PAW data than usual, which can change the gradients at elements other than Bi by about a tenth.", "Spin–orbit coupling is left out, which can move the gradients at and beside Bi and Sb. In our tests it moved some heavy elements' by next to nothing, and Bi's in Bi₂Se₃ by over half.", "The gradients are those of the magnetic state, whose order, uneven filling of the orbitals or slight distortion can give a site a gradient or an asymmetry that the structure's symmetry forbids. Where it makes a site's atoms differ, the largest is given. An NQR line leaves out the hyperfine field of that order, which would split it.", "The remaining notes are on the crystal's structure and ground state.", "r²SCAN+U can choose the wrong magnetic order, or give one to a crystal that really has none."], "caution": "Some of these results are doubtful; see the notes after them.", "structure": {"cell": {"a": 6.785, "b": 6.803, "c": 6.682}, "sites": [["Bi", "4k", 0, 0, 0.2446], ["Co", "2b", 0.5, 0, 0], ["Sb", "2c", 0.5, 0, 0.5], ["O", "4g", 0.205, 0, 0], ["O", "4h", 0.2042, 0, 0.5], ["O", "8n", 0, 0.3157, 0.2668]], "relaxed_in": "r²SCAN+U (U = 2.3 eV on Co)", "starting_structure": "a calculated one from the Alexandria database"}, "values": {"sites": {"Bi": {"Vzz_1e21_V_per_m2": 13.9, "asymmetry": 0.01, "Vzz_axis": "along a", "isotope": "209Bi", "quadrupole_coupling_size_MHz": 142, "highest_NQR_line_MHz": 23.7}, "Co": {"Vzz_1e21_V_per_m2": -8.0, "asymmetry": 0.86, "isotope": "59Co", "quadrupole_coupling_size_MHz": 81.3, "highest_NQR_line_MHz": 16.0}, "Sb": {"Vzz_1e21_V_per_m2": -7.31, "asymmetry": 0.29, "isotope": "121Sb", "quadrupole_coupling_size_MHz": 96.0, "highest_NQR_line_MHz": 28.3}, "O1": {"Vzz_1e21_V_per_m2": -11.8, "asymmetry": 0.77, "isotope": "17O", "quadrupole_coupling_size_MHz": 7.33, "highest_NQR_line_MHz": 2.01}, "O2": {"Vzz_1e21_V_per_m2": -12.4, "asymmetry": 0.12, "isotope": "17O", "quadrupole_coupling_size_MHz": 7.66, "highest_NQR_line_MHz": 2.29}, "O3": {"Vzz_1e21_V_per_m2": -11.7, "asymmetry": 0.93, "isotope": "17O", "quadrupole_coupling_size_MHz": 7.23, "highest_NQR_line_MHz": 1.93}}}, "ground_state": {"method": "r²SCAN+U", "program": "dft", "energy_above_hull_meV_per_atom": 90, "magnetic_order": "antiferromagnetic", "kind_of_order_is_decided_in_this_method": false}, "notes_on_the_results": {"notes": ["By Löwdin's projections, Bi's p orbital along the axis of Vzz holds 0.52 electrons, and the two across it 0.55 each on average. These counts move charge from anions to cations, so they compare only between sites with like neighbours, and to about 0.03 electron. In our tests an imbalance of under 0.2 electron followed the gradient poorly.", "At Co, Sb, O1, O2 and O3, a coarser mesh of k-points may change the gradient by up to a quarter, or by 0.04 × 10²¹ V/m² where it is small.", "Where the asymmetry is near 1, Vzz's sign and axis say little.", "The remaining notes are on the crystal's structure and ground state.", "The magnetic order is undecided, since the lowest states are too close to rank with confidence.", "The electrons with a U may settle in several states, and this is the lowest that a search found in this cell.", "The crystal comes out as a metal with its U, which suits insulators: a U favours moments, and an order of charges or orbitals that would open a gap can be missed."]}, "run_times": {"this_property": ["r²SCAN+U single point with electric field gradients, 2 runs (24 atoms, spin-polarised, 800 eV cutoff): 2.0 min (300 k-points) and 5.2 min (588 k-points) on 16 vCPUs (AMD EPYC).", "r²SCAN+U single point (24 atoms, 288 k-points, spin-polarised): 79 s on 16 vCPUs (AMD EPYC).", "Together these used 2.3 vCPU-hours."]}}